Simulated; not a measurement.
{"formula": "BaMg3TiN4", "space_group": "Cm", "property": "large polarons", "method": {"name": "r²SCAN, by Fröhlich's model and Feynman's solution of it, from the band masses, the Born charges and the vibrations at Γ", "program": "dft", "known_error": "In our tests on six simple semiconductors and halides, the electrons' coupling lay within 20% of the value that follows from measurements in five (listed by Devreese, arXiv:cond-mat/0004497) and was half of it in CuCl (whose measured phonon we took from memory), and holes, edges of d or f bands and compounds of Pb, Bi or Po weren't tested."}, "notes": ["Masses are in electron masses, at the polar phonons' energy from each band edge, and α is the Fröhlich coupling. The model leaves out short-range forces, which can trap a carrier whatever its α.", "Here k is in the reciprocal vectors of the cell that is given.", "The remaining notes are on the crystal's structure and ground state.", "The gap in r²SCAN is typically 20 to 30% too narrow, by our tests."], "caution": "Some of these results are doubtful; see the notes after them.", "structure": {"cell": {"a": 11.807, "b": 3.516, "c": 8.434, "beta": 134.28}, "sites": [["Ba", "2a", 0, 0, 0], ["Mg", "2a", 0.1848, 0, 0.5553], ["Mg", "2a", 0.3748, 0, 0.1948], ["Mg", "2a", 0.651, 0, 0.8303], ["Ti", "2a", 0.8204, 0, 0.4572], ["N", "2a", 0.2541, 0, 0.8546], ["N", "2a", 0.4044, 0, 0.6183], ["N", "2a", 0.62, 0, 0.3696], ["N", "2a", 0.7781, 0, 0.1967]], "relaxed_in": "r²SCAN", "starting_structure": "a calculated one, made by putting other elements into a structure from the Materials Project or the Crystallography Open Database and relaxing it with the learned potential PET-OMat"}, "values": {"electron_frohlich_coupling": null, "electron_polaron_binding_meV": null, "electron_polaron_mass_m_e": null, "hole_frohlich_coupling": 2.23, "hole_polaron_binding_meV": 130, "hole_polaron_mass_m_e": 2.6, "mean_longitudinal_polar_phonon_meV": 56}, "ground_state": {"method": "r²SCAN", "program": "dft", "energy_above_hull_meV_per_atom": 0, "magnetic_order": "none"}, "notes_on_the_results": {"notes": ["ε∞ is 5.87 and ε₀ is 16.2, and 1/ε∞ − 1/ε₀, as a mean over directions, is 0.108. The longitudinal polar modes that screen most lie between 17 and 95 meV. One mean stands for them only roughly.", "Electrons, at a point near k = (0.32, 0.45, 0.08): the conductivity mass is 1.7, and α uses ⟨√m⟩² = 1.5. Summed over the polar modes, α is 2.16, and with a mean phonon of 57 meV the length √(ħ/2mω) is 6.7 Å. The polaron is bound by 126 meV, and its mass is 2.6. None of these numbers for the electrons counts as a value, since in r²SCAN another valley at a point near k = (0.88, 0, −0.06), or a flat stretch of the band, lies within 0.05 eV of their edge, and the model leaves that out.", "Holes, at a point near k = (0, 0.18, 0): the conductivity mass is 1.6, and α uses ⟨√m⟩² = 1.6. Summed over the polar modes, α is 2.23, and with a mean phonon of 57 meV the length √(ħ/2mω) is 6.6 Å. The polaron is bound by 130 meV, and its mass is 2.6. By direction and band, the masses run from about 0.93 to 2.8 or more, so one mass stands for them only roughly. Another valley at the zone-boundary point k = (0, 0, 0.5), 0.10 eV further from the gap, is left out.", "Each band within 0.12 eV of an edge is calculated out to 0.4 Å⁻¹ from it, and interpolated smoothly between the calculated directions. The conductivity mass is from the carriers' mean squared speed in those bands, by Boltzmann's weights. Their kT is set to two fifths of the phonons' energy, so that a parabolic band's current would be carried at that energy.", "For the coupling and the range of masses, a band is taken as a parabola in each direction, which understates α and the polaron's mass where it flattens further out. Where it doesn't reach the phonons' energy, the parabola is fitted where it comes nearest to that, and is rough. In the coupling, a split-off band counts by its Boltzmann factor at 300 K, or is left out if it's over 0.04 eV away and flat in some direction. A polaron's mass is the conductivity mass times the factor that Feynman's whole solution gives for the ellipsoid that best fits its band."]}, "run_times": {"this_property": ["r²SCAN DFPT Γ-point phonons, permittivity and Born charges with their ground state (9 atoms, 144 k-points, further k-points of its own for the field's response): 22 s on 16 vCPUs (AMD EPYC).", "r²SCAN single point with band energies, 2 runs (9 atoms, 81 k-points): 11 s (bands at 197 k-points) and 13 s (bands at 393 k-points) on 16 vCPUs (AMD EPYC).", "r²SCAN single point with band energies, 6 runs (9 atoms, 81 k-points): from 9 s (bands at 1 k-point) to 11 s (bands at 24 k-points) on 4 vCPUs (AMD EPYC), summing to 59 s.", "r²SCAN single point with band energies, 2 runs (9 atoms, 81 k-points, bands at 10 k-points): 19 to 22 s each on 4 vCPUs (Intel Xeon).", "Together these used 19 vCPU-minutes."]}}